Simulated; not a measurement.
{"formula": "BaPtTaO6", "space_group": "P312", "property": "surface energy and work function", "of": {"face": "(1 1 -2 2)", "termination": "half a plane of O, with O at 0.30 Å, half a plane of O at 1.06 Å and BaPtTa at 1.50 Å beneath it as cut"}, "method": {"name": "r²SCAN on a slab", "program": "dft", "known_error": "In our r²SCAN tests on four faces of Fe and Ni, work functions were 0.25 to 1.0 eV too low, and Fe's mean surface energy matched measurement; other magnets' are untested."}, "notes": ["The slab was started in the crystal's magnetic order, and no other was tried at the face.", "The surface stress is rough: in our test on one face of a metal, it went from 0.8 to 1.9 N/m with the mesh and the thickness.", "The moments are sizes, for each element's outermost atoms, however deep those lie. Each is within a sphere whose radius is about 0.4 of its atom's shortest bond, so a change in that bond at the face changes the value by that alone.", "The cut isn't flat, but goes round some atoms.", "The slab is bare and stoichiometric. A learned potential (PET-OMat) chose its cut and starting positions, from which r²SCAN relaxed it. A reconstruction may have been missed, and no other thickness was tried.", "The values leave out spin–orbit coupling.", "The remaining notes are on the crystal's structure and ground state.", "Without a U, r²SCAN can turn an insulating oxide or halide with moments into a metal.", "The magnetic orders were compared without spin–orbit coupling, which is strong on Pt, and can change which is lowest.", "r²SCAN can give a metal moments that are too large, or that the real one lacks, and can choose the wrong order."], "caution": "Some of these results are doubtful; see the notes after them.", "values": {"surface_energy_J_per_m2": 0.82, "work_function_eV": 6.46, "tensile_surface_stress_averaged_over_directions_N_per_m": 0.2, "outer_atoms_move_out_from_slab_middle_A": {"O": -0.1}, "moment_within_spheres_of_topmost_atoms_μB": {"Pt": 0.77}, "their_moment_within_spheres_in_the_crystal_μB": {"Pt": 0.32}}, "structure": {"cell": {"a": 5.31, "c": 5.761}, "sites": [["Ba", "1a", 0, 0, 0], ["Pt", "1d", "1/3", "2/3", 0.5], ["Ta", "1f", "2/3", "1/3", 0.5], ["O", "6l", 0.3823, -0.0009, 0.6915]], "relaxed_in": "r²SCAN", "starting_structure": "a calculated one from the Alexandria database", "slab": {"atoms": 54, "thickness_A": 11.7, "surface_cell": {"a": 7.91, "b": 9.14, "gamma": 90.0}}}, "ground_state": {"method": "r²SCAN", "program": "dft", "energy_above_hull_meV_per_atom": 113, "magnetic_order": "ferromagnetic", "kind_of_order_is_decided_in_this_method": false}, "notes_on_the_results": {"notes": ["Relaxing moves O atoms by up to 2.4 Å, so the values are of a face that has rearranged, and may no longer end as it was cut.", "The slab has a gap of 0.19 eV, at whose middle the Fermi level is taken.", "The cut breaks 8.3 Ba–O (2.69 Å) and 5.5 Pt–O (1.96 to 2.01 Å) bonds per nm², for the two new faces together.", "Another cut of this face gives 0.74 J/m².", "The remaining notes are on the crystal's structure and ground state.", "The magnetic order is undecided, since the lowest states are too close to rank with confidence.", "A distortion to a lower symmetry strains the crystal by up to 1.0% and shifts atoms by up to 0.04 Å, which is averaged out in the structure that is given.", "Spin–orbit coupling takes the ground state's density of states at the Fermi level from 0.15 to 0.25 per eV per atom."]}, "run_times": {"this_property": ["The learned potential PET-OMat, first guess at the structure, which DFT may not use (9 atoms): 14 s on 4 vCPUs (Intel Xeon).", "The learned potential PET-OMat, screening and relaxations of candidate slabs, 3 runs (at most 96 atoms): from 1.8 min (1 face) to 7.7 min (13 faces) on 16 vCPUs (AMD EPYC), summing to 12 min.", "r²SCAN relaxation in a fixed cell, 4 runs (spin-polarised, cell with vacuum): from 86 s (36 atoms, 28 k-points, 7 steps) to 14 min (54 atoms, 20 k-points, 15 steps) on 16 vCPUs, summing to 22 min.", "r²SCAN single point, 7 runs (spin-polarised): from 50 s (9 atoms, 1,386 k-points) to 6.6 min (54 atoms, 42 k-points, cell with vacuum) on 16 vCPUs, summing to 23 min.", "r²SCAN single point with band energies, 2 runs (54 atoms, 42 k-points, bands at 14 k-points, spin-polarised, cell with vacuum): 8.0 to 8.4 min each on 16 vCPUs (Intel Xeon).", "Together these used 20 vCPU-hours.", "These runs were for 4 cuts of its faces together."]}}